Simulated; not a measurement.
{"formula": "La7GdO12", "space_group": "I2_12_12_1", "property": "Raman spectrum", "method": {"name": "harmonic modes at Γ, from force constants by displacements in r²SCAN, and Born charges and Raman tensors by perturbation theory in PBEsol, with Placzek's formula for a powder's areas at 532 nm and 300 K, off resonance", "program": "The DFT code, with our own scripts for the modes, their symmetries and their areas", "known_error": "In our tests on 11 magnets with a gap, ten of them with a U, half of 62 measured Raman lines were met within 1.2%, and nine in ten within 3.8%."}, "notes": ["Strongest means of largest area. Widths aren't calculated, and a narrow line may stand taller.", "At third order the DFT code takes a magnet only in a GGA without a U, whose gap is usually far too narrow, and the response may then be several times too large. So the lines' areas, the permittivity and any longitudinal frequency are unsettled, and nothing that rests on them counts as a value.", "Only a few kinds of bond are examined in naming a mode's motion, so it may also stretch others.", "Scattering by magnons is left out.", "The remaining notes are on the crystal's structure and ground state.", "The gap in r²SCAN is typically 20 to 30% too narrow, by our tests.", "r²SCAN can choose the wrong magnetic order, or give one to a crystal that really has none."], "caution": "Some of these results are doubtful; see the notes after them.", "structure": {"cell": {"a": 11.294, "b": 11.302, "c": 11.319}, "sites": [["La", "4a", 0.2208, 0, 0.25], ["La", "4a", 0.724, 0, 0.25], ["La", "4b", 0.25, 0.7783, 0], ["La", "4c", 0, 0.25, 0.2186], ["La", "4c", 0, 0.25, 0.7234], ["La", "8d", 0.0011, 0.0038, 0.9975], ["Gd", "4b", 0.25, 0.2811, 0], ["O", "8d", 0.1006, 0.1375, 0.3713], ["O", "8d", 0.108, 0.3556, 0.8741], ["O", "8d", 0.1284, 0.1019, 0.6405], ["O", "8d", 0.129, 0.3973, 0.1356], ["O", "8d", 0.1391, 0.3725, 0.6027], ["O", "8d", 0.1442, 0.1335, 0.0978]], "relaxed_in": "r²SCAN", "starting_structure": "a guess, made by putting other elements into another crystal's structure, and relaxing or resizing it with learned potentials"}, "values": {"lines_allowed_by_symmetry": 117, "strongest_line_cm-1": null, "strongest_line_percent_of_area": null, "strongest_line_efficiency_1e-9_per_cm_per_sr": null, "total_efficiency_1e-9_per_cm_per_sr": null, "lines": [{"frequency_cm-1": 75, "symmetry": "A", "area_percent_of_strongest": null, "kinetic_energy_and_motion": "La 92%"}, {"frequency_cm-1": 78, "symmetry": "B2", "area_percent_of_strongest": null, "kinetic_energy_and_motion": "La 94%"}, {"frequency_cm-1": 80, "symmetry": "B1", "area_percent_of_strongest": null, "kinetic_energy_and_motion": "La 85%"}, {"frequency_cm-1": 81, "symmetry": "B3", "area_percent_of_strongest": null, "kinetic_energy_and_motion": "La 91%"}, {"frequency_cm-1": 88, "symmetry": "A", "area_percent_of_strongest": null, "kinetic_energy_and_motion": "La 79%, Gd 16%"}, {"frequency_cm-1": 89, "symmetry": "B2", "area_percent_of_strongest": null, "kinetic_energy_and_motion": "La 94%"}, {"frequency_cm-1": 90, "symmetry": "B3", "area_percent_of_strongest": null, "kinetic_energy_and_motion": "La 71%, Gd 23%"}, {"frequency_cm-1": 90, "symmetry": "A", "area_percent_of_strongest": null, "kinetic_energy_and_motion": "La 85%"}, {"frequency_cm-1": 93, "symmetry": "B1", "area_percent_of_strongest": null, "kinetic_energy_and_motion": "La 71%, Gd 25%"}, {"frequency_cm-1": 93, "symmetry": "B2", "area_percent_of_strongest": null, "kinetic_energy_and_motion": "La 69%, Gd 26%"}, {"frequency_cm-1": 94, "symmetry": "B1", "area_percent_of_strongest": null, "kinetic_energy_and_motion": "La 56%, Gd 39%"}, {"frequency_cm-1": 95, "symmetry": "B3", "area_percent_of_strongest": null, "kinetic_energy_and_motion": "La 87%"}, {"frequency_cm-1": 109, "symmetry": "B3", "area_percent_of_strongest": null, "kinetic_energy_and_motion": "La 88%"}, {"frequency_cm-1": 110, "symmetry": "B1", "area_percent_of_strongest": null, "kinetic_energy_and_motion": "La 90%"}, {"frequency_cm-1": 111, "symmetry": "B2", "area_percent_of_strongest": null, "kinetic_energy_and_motion": "La 96%"}, {"frequency_cm-1": 113, "symmetry": "A", "area_percent_of_strongest": null, "kinetic_energy_and_motion": "La 75%, Gd 18%"}, {"frequency_cm-1": 119, "symmetry": "B3", "area_percent_of_strongest": null, "kinetic_energy_and_motion": "La 79%, Gd 18%"}, {"frequency_cm-1": 120, "symmetry": "B2", "area_percent_of_strongest": null, "kinetic_energy_and_motion": "La 90%"}, {"frequency_cm-1": 120, "symmetry": "B1", "area_percent_of_strongest": null, "kinetic_energy_and_motion": "La 74%, Gd 23%"}, {"frequency_cm-1": 125, "symmetry": "B1", "area_percent_of_strongest": null, "kinetic_energy_and_motion": "La 96%"}, {"frequency_cm-1": 127, "symmetry": "B3", "area_percent_of_strongest": null, "kinetic_energy_and_motion": "La 82%, Gd 17%"}, {"frequency_cm-1": 127, "symmetry": "B2", "area_percent_of_strongest": null, "kinetic_energy_and_motion": "La 76%, Gd 23%"}, {"frequency_cm-1": 130, "symmetry": "B1", "area_percent_of_strongest": null, "kinetic_energy_and_motion": "La 95%"}, {"frequency_cm-1": 131, "symmetry": "B3", "area_percent_of_strongest": null, "kinetic_energy_and_motion": "La 56%, Gd 40%"}, {"frequency_cm-1": 135, "symmetry": "B2", "area_percent_of_strongest": null, "kinetic_energy_and_motion": "La 93%"}, {"frequency_cm-1": 139, "symmetry": "B1", "area_percent_of_strongest": null, "kinetic_energy_and_motion": "La 87%"}, {"frequency_cm-1": 140, "symmetry": "B3", "area_percent_of_strongest": null, "kinetic_energy_and_motion": "La 62%, Gd 34%"}, {"frequency_cm-1": 141, "symmetry": "A", "area_percent_of_strongest": null, "kinetic_energy_and_motion": "La 65%, Gd 30%"}, {"frequency_cm-1": 142, "symmetry": "B2", "area_percent_of_strongest": null, "kinetic_energy_and_motion": "La 91%"}, {"frequency_cm-1": 144, "symmetry": "A", "area_percent_of_strongest": null, "kinetic_energy_and_motion": "La 92%"}, {"frequency_cm-1": 163, "symmetry": "A", "area_percent_of_strongest": null, "kinetic_energy_and_motion": "La 87%"}, {"frequency_cm-1": 166, "symmetry": "B1", "area_percent_of_strongest": null, "kinetic_energy_and_motion": "La 64%, Gd 28%"}, {"frequency_cm-1": 168, "symmetry": "B2", "area_percent_of_strongest": null, "kinetic_energy_and_motion": "La 78%"}, {"frequency_cm-1": 173, "symmetry": "B3", "area_percent_of_strongest": null, "kinetic_energy_and_motion": "La 83%"}, {"frequency_cm-1": 173, "symmetry": "B2", "area_percent_of_strongest": null, "kinetic_energy_and_motion": "La 85%"}, {"frequency_cm-1": 174, "symmetry": "B1", "area_percent_of_strongest": null, "kinetic_energy_and_motion": "La 82%"}, {"frequency_cm-1": 175, "symmetry": "A", "area_percent_of_strongest": null, "kinetic_energy_and_motion": "La 87%"}, {"frequency_cm-1": 176, "symmetry": "B1", "area_percent_of_strongest": null, "kinetic_energy_and_motion": "La 71%, Gd 22%"}, {"frequency_cm-1": 176, "symmetry": "B3", "area_percent_of_strongest": null, "kinetic_energy_and_motion": "La 86%"}, {"frequency_cm-1": 178, "symmetry": "B2", "area_percent_of_strongest": null, "kinetic_energy_and_motion": "La 91%"}, {"frequency_cm-1": 181, "symmetry": "B3", "area_percent_of_strongest": null, "kinetic_energy_and_motion": "La 89%"}, {"frequency_cm-1": 181, "symmetry": "A", "area_percent_of_strongest": null, "kinetic_energy_and_motion": "La 93%"}, {"frequency_cm-1": 215, "symmetry": "B3", "area_percent_of_strongest": null, "kinetic_energy_and_motion": "La 68%, O 20%"}, {"frequency_cm-1": 216, "symmetry": "B1", "area_percent_of_strongest": null, "kinetic_energy_and_motion": "La 68%, O 25%"}, {"frequency_cm-1": 219, "symmetry": "B2", "area_percent_of_strongest": null, "kinetic_energy_and_motion": "La 91%"}, {"frequency_cm-1": 224, "symmetry": "B3", "area_percent_of_strongest": null, "kinetic_energy_and_motion": "O 72%, La 27%; stretches La–O"}, {"frequency_cm-1": 225, "symmetry": "B1", "area_percent_of_strongest": null, "kinetic_energy_and_motion": "O 69%, La 31%"}, {"frequency_cm-1": 231, "symmetry": "B2", "area_percent_of_strongest": null, "kinetic_energy_and_motion": "O 84%; stretches La–O"}, {"frequency_cm-1": 240, "symmetry": "B2", "area_percent_of_strongest": null, "kinetic_energy_and_motion": "O 90%; stretches La–O"}, {"frequency_cm-1": 241, "symmetry": "A", "area_percent_of_strongest": null, "kinetic_energy_and_motion": "O 95%; stretches La–O"}, {"frequency_cm-1": 246, "symmetry": "B2", "area_percent_of_strongest": null, "kinetic_energy_and_motion": "O 94%; stretches La–O"}, {"frequency_cm-1": 247, "symmetry": "B1", "area_percent_of_strongest": null, "kinetic_energy_and_motion": "O 91%; stretches La–O"}, {"frequency_cm-1": 248, "symmetry": "B3", "area_percent_of_strongest": null, "kinetic_energy_and_motion": "O 94%; stretches La–O"}, {"frequency_cm-1": 248, "symmetry": "B1", "area_percent_of_strongest": null, "kinetic_energy_and_motion": "O 95%; stretches La–O"}, {"frequency_cm-1": 250, "symmetry": "B3", "area_percent_of_strongest": null, "kinetic_energy_and_motion": "O 92%; stretches La–O"}, {"frequency_cm-1": 251, "symmetry": "B1", "area_percent_of_strongest": null, "kinetic_energy_and_motion": "O 94%; stretches La–O"}, {"frequency_cm-1": 255, "symmetry": "A", "area_percent_of_strongest": null, "kinetic_energy_and_motion": "O 98%"}, {"frequency_cm-1": 257, "symmetry": "B3", "area_percent_of_strongest": null, "kinetic_energy_and_motion": "O 96%; stretches La–O"}, {"frequency_cm-1": 258, "symmetry": "B2", "area_percent_of_strongest": null, "kinetic_energy_and_motion": "O 96%; stretches La–O"}, {"frequency_cm-1": 258, "symmetry": "B1", "area_percent_of_strongest": null, "kinetic_energy_and_motion": "O 95%; stretches La–O"}, {"frequency_cm-1": 261, "symmetry": "B3", "area_percent_of_strongest": null, "kinetic_energy_and_motion": "O 92%; stretches La–O"}, {"frequency_cm-1": 262, "symmetry": "B2", "area_percent_of_strongest": null, "kinetic_energy_and_motion": "O 94%; stretches La–O"}, {"frequency_cm-1": 264, "symmetry": "A", "area_percent_of_strongest": null, "kinetic_energy_and_motion": "O 98%; stretches La–O"}, {"frequency_cm-1": 275, "symmetry": "B3", "area_percent_of_strongest": null, "kinetic_energy_and_motion": "O 97%; stretches La–O"}, {"frequency_cm-1": 276, "symmetry": "B2", "area_percent_of_strongest": null, "kinetic_energy_and_motion": "O 96%; stretches La–O"}, {"frequency_cm-1": 277, "symmetry": "A", "area_percent_of_strongest": null, "kinetic_energy_and_motion": "O 97%; stretches La–O"}, {"frequency_cm-1": 277, "symmetry": "B1", "area_percent_of_strongest": null, "kinetic_energy_and_motion": "O 96%"}, {"frequency_cm-1": 278, "symmetry": "B2", "area_percent_of_strongest": null, "kinetic_energy_and_motion": "O 96%; stretches La–O"}, {"frequency_cm-1": 279, "symmetry": "B3", "area_percent_of_strongest": null, "kinetic_energy_and_motion": "O 98%; stretches La–O"}, {"frequency_cm-1": 280, "symmetry": "A", "area_percent_of_strongest": null, "kinetic_energy_and_motion": "O 96%; stretches La–O"}, {"frequency_cm-1": 281, "symmetry": "B1", "area_percent_of_strongest": null, "kinetic_energy_and_motion": "O 96%; stretches La–O"}, {"frequency_cm-1": 286, "symmetry": "B3", "area_percent_of_strongest": null, "kinetic_energy_and_motion": "O 91%; stretches La–O"}, {"frequency_cm-1": 287, "symmetry": "B2", "area_percent_of_strongest": null, "kinetic_energy_and_motion": "O 92%; stretches La–O"}, {"frequency_cm-1": 291, "symmetry": "B1", "area_percent_of_strongest": null, "kinetic_energy_and_motion": "O 92%; stretches La–O"}, {"frequency_cm-1": 294, "symmetry": "A", "area_percent_of_strongest": null, "kinetic_energy_and_motion": "O 95%; stretches La–O"}, {"frequency_cm-1": 299, "symmetry": "A", "area_percent_of_strongest": null, "kinetic_energy_and_motion": "O 96%; stretches La–O"}, {"frequency_cm-1": 301, "symmetry": "B1", "area_percent_of_strongest": null, "kinetic_energy_and_motion": "O 96%; stretches La–O"}, {"frequency_cm-1": 302, "symmetry": "A", "area_percent_of_strongest": null, "kinetic_energy_and_motion": "O 97%; stretches La–O"}, {"frequency_cm-1": 307, "symmetry": "B3", "area_percent_of_strongest": null, "kinetic_energy_and_motion": "O 96%; stretches La–O"}, {"frequency_cm-1": 309, "symmetry": "B2", "area_percent_of_strongest": null, "kinetic_energy_and_motion": "O 96%; stretches La–O"}, {"frequency_cm-1": 309, "symmetry": "B2", "area_percent_of_strongest": null, "kinetic_energy_and_motion": "O 97%; stretches La–O"}, {"frequency_cm-1": 310, "symmetry": "B3", "area_percent_of_strongest": null, "kinetic_energy_and_motion": "O 96%; stretches La–O"}, {"frequency_cm-1": 311, "symmetry": "B1", "area_percent_of_strongest": null, "kinetic_energy_and_motion": "O 97%; stretches La–O"}, {"frequency_cm-1": 315, "symmetry": "A", "area_percent_of_strongest": null, "kinetic_energy_and_motion": "O 96%; stretches La–O"}, {"frequency_cm-1": 325, "symmetry": "A", "area_percent_of_strongest": null, "kinetic_energy_and_motion": "O 98%; stretches La–O"}, {"frequency_cm-1": 326, "symmetry": "A", "area_percent_of_strongest": null, "kinetic_energy_and_motion": "O 95%; stretches La–O"}, {"frequency_cm-1": 327, "symmetry": "B3", "area_percent_of_strongest": null, "kinetic_energy_and_motion": "O 97%"}, {"frequency_cm-1": 328, "symmetry": "B1", "area_percent_of_strongest": null, "kinetic_energy_and_motion": "O 97%; stretches La–O"}, {"frequency_cm-1": 331, "symmetry": "B2", "area_percent_of_strongest": null, "kinetic_energy_and_motion": "O 99%; stretches La–O"}, {"frequency_cm-1": 346, "symmetry": "B3", "area_percent_of_strongest": null, "kinetic_energy_and_motion": "O 99%; stretches La–O"}, {"frequency_cm-1": 347, "symmetry": "B2", "area_percent_of_strongest": null, "kinetic_energy_and_motion": "O 98%; stretches La–O"}, {"frequency_cm-1": 349, "symmetry": "B1", "area_percent_of_strongest": null, "kinetic_energy_and_motion": "O 99%; stretches La–O"}, {"frequency_cm-1": 352, "symmetry": "A", "area_percent_of_strongest": null, "kinetic_energy_and_motion": "O 99%; stretches La–O"}, {"frequency_cm-1": 353, "symmetry": "B3", "area_percent_of_strongest": null, "kinetic_energy_and_motion": "O 98%; stretches La–O"}, {"frequency_cm-1": 356, "symmetry": "B1", "area_percent_of_strongest": null, "kinetic_energy_and_motion": "O 98%; stretches La–O"}, {"frequency_cm-1": 361, "symmetry": "B2", "area_percent_of_strongest": null, "kinetic_energy_and_motion": "O 98%; stretches La–O"}, {"frequency_cm-1": 364, "symmetry": "B2", "area_percent_of_strongest": null, "kinetic_energy_and_motion": "O 99%; stretches La–O"}, {"frequency_cm-1": 365, "symmetry": "B1", "area_percent_of_strongest": null, "kinetic_energy_and_motion": "O 99%; stretches La–O"}, {"frequency_cm-1": 366, "symmetry": "B3", "area_percent_of_strongest": null, "kinetic_energy_and_motion": "O 99%; stretches La–O"}, {"frequency_cm-1": 377, "symmetry": "B3", "area_percent_of_strongest": null, "kinetic_energy_and_motion": "O 99%; stretches La–O"}, {"frequency_cm-1": 378, "symmetry": "B2", "area_percent_of_strongest": null, "kinetic_energy_and_motion": "O 99%; stretches La–O"}, {"frequency_cm-1": 378, "symmetry": "B1", "area_percent_of_strongest": null, "kinetic_energy_and_motion": "O 99%; stretches La–O"}, {"frequency_cm-1": 452, "symmetry": "A", "area_percent_of_strongest": null, "kinetic_energy_and_motion": "O 96%; stretches La–O"}, {"frequency_cm-1": 472, "symmetry": "B3", "area_percent_of_strongest": null, "kinetic_energy_and_motion": "O 96%; stretches La–O"}, {"frequency_cm-1": 478, "symmetry": "B2", "area_percent_of_strongest": null, "kinetic_energy_and_motion": "O 96%; stretches La–O"}, {"frequency_cm-1": 480, "symmetry": "B1", "area_percent_of_strongest": null, "kinetic_energy_and_motion": "O 96%; stretches La–O"}, {"frequency_cm-1": 496, "symmetry": "B1", "area_percent_of_strongest": null, "kinetic_energy_and_motion": "O 96%; stretches La–O"}, {"frequency_cm-1": 497, "symmetry": "B3", "area_percent_of_strongest": null, "kinetic_energy_and_motion": "O 96%; stretches La–O"}, {"frequency_cm-1": 498, "symmetry": "B2", "area_percent_of_strongest": null, "kinetic_energy_and_motion": "O 96%; stretches La–O"}, {"frequency_cm-1": 501, "symmetry": "A", "area_percent_of_strongest": null, "kinetic_energy_and_motion": "O 100%; stretches La–O"}, {"frequency_cm-1": 505, "symmetry": "A", "area_percent_of_strongest": null, "kinetic_energy_and_motion": "O 99%; stretches La–O"}, {"frequency_cm-1": 510, "symmetry": "A", "area_percent_of_strongest": null, "kinetic_energy_and_motion": "O 100%; stretches La–O"}, {"frequency_cm-1": 517, "symmetry": "B1", "area_percent_of_strongest": null, "kinetic_energy_and_motion": "O 97%; stretches La–O"}, {"frequency_cm-1": 518, "symmetry": "B2", "area_percent_of_strongest": null, "kinetic_energy_and_motion": "O 97%; stretches La–O"}, {"frequency_cm-1": 519, "symmetry": "A", "area_percent_of_strongest": null, "kinetic_energy_and_motion": "O 97%; stretches La–O"}, {"frequency_cm-1": 522, "symmetry": "B3", "area_percent_of_strongest": null, "kinetic_energy_and_motion": "O 97%; stretches La–O"}, {"frequency_cm-1": 524, "symmetry": "A", "area_percent_of_strongest": null, "kinetic_energy_and_motion": "O 97%; stretches La–O"}], "optical_modes_by_where_symmetry_allows_them": {"Raman": "27A", "Raman and infrared": "30B1 + 30B2 + 30B3"}, "mean_electronic_permittivity_in_PBEsol": null}, "ground_state": {"method": "r²SCAN", "program": "dft", "energy_above_hull_meV_per_atom": 8, "magnetic_order": "ferromagnetic", "kind_of_order_is_decided_in_this_method": false}, "notes_on_the_results": {"notes": ["By the unsettled areas, the line of largest area, at 310 cm⁻¹ and of symmetry B3, has an efficiency of 169 × 10⁻⁹ per cm and steradian, and 24% of the area of all the transverse lines. Together, they have 714 × 10⁻⁹ per cm and steradian.", "The line at 309 cm⁻¹ is 72% as strong as the strongest, so the calculation's error could make them change places.", "A spectrum might not resolve the strongest and the lines at 309.1, 309.4 and 311.0 cm⁻¹. As one line, they would have an efficiency of 368 × 10⁻⁹ per cm and steradian, but only vibrations that symmetry makes equal count as one line here.", "In the vibration at 310 cm⁻¹, with the largest move of an atom taken as 0.1 Å, the first-order changes of length include −0.09 to +0.09 Å for Gd–O (2.31 to 2.44 Å long, and changing most at 2.31) and −0.09 to +0.09 Å for La–O (2.40 to 2.52 Å long, and changing most at 2.42).", "For the three strongest lines by the unsettled areas, the sites with at least 15% of the kinetic energy are: O2 (22%), O3 (17%), O5 (17%), O4 (16%) and O1 (15%) in the B3 line at 310 cm⁻¹; O2 (32%) and O5 (17%) in the B2 line at 309 cm⁻¹; O6 (26%), O5 (26%) and O1 (21%) in the B1 line at 301 cm⁻¹. An element's sites are numbered in the structure's order.", "Polar modes are given at their transverse frequencies, with only the Raman area that is scattered within about 15 cm⁻¹ of those. Their longitudinal and oblique waves scatter at other frequencies, up to 536 cm⁻¹, and are left out of the lines, the total and the shares.", "A separate calculation of its harmonic spectrum, by frozen waves, found no imaginary mode at its own wavevectors.", "The remaining notes are on the crystal's structure and ground state.", "The magnetic order is undecided, since the lowest states are too close to rank with confidence."]}, "run_times": {"this_property": ["r²SCAN finite-difference Γ-point phonons with their ground state (40 atoms, 16 k-points, spin-polarised): 42 min on 16 vCPUs (Intel Xeon).", "PBEsol single point, 3 runs (40 atoms, 16 k-points, spin-polarised): 60 to 64 s each on 4 vCPUs (Intel Xeon), summing to 3.1 min.", "PBEsol single point (40 atoms, 72 k-points, spin-polarised): 87 s on 16 vCPUs (Intel Xeon).", "PBEsol DFPT Raman tensors and χ⁽²⁾ with their ground state (40 atoms, 2×2×2 k-mesh, 4×4×4 k-mesh for the field's response in a reduced basis, spin-polarised): 63 min on 32 vCPUs (Intel Xeon).", "PBEsol DFPT permittivity and Born charges with their ground state (40 atoms, 16 k-points, further k-points of its own for the field's response, spin-polarised): 2.0 min on 16 vCPUs (Intel Xeon).", "PBEsol single point with band energies, 2 runs (40 atoms, 72 k-points, spin-polarised): 97 s (bands at 9 k-points) and 2.1 min (bands at 40 k-points) on 16 vCPUs (Intel Xeon).", "Together these used 47 vCPU-hours."]}}